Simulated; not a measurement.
{"formula": "FeAsP", "space_group": "P2/m", "property": "Mössbauer parameters", "of": {"nucleus": "57Fe"}, "method": {"name": "r²SCAN", "program": "dft", "known_error": "In our tests its isomer shifts missed 37 measured ones by 0.07 mm/s on average, and its splittings were typically a quarter off, but far more in FeSi, FeP and FeSe and where d orbitals are nearly degenerate."}, "notes": ["The parameters are for atoms at rest. Velocities are for the γ ray of 14.41 keV. The splitting has the sign of eQVzz, for the excited level's tabulated quadrupole moment Q of +160 mb (Stone, IAEA, INDC(NDS)-0833, 2021). A site's number counts its element's sites in the structure's order.", "The isomer shift is against α-iron, at room temperature, from the density at the nucleus by a straight line that is fitted to the measured shifts of 37 sites.", "Where the asymmetry is near 1, the signs and Vzz's axis say little.", "The remaining notes are on the crystal's structure and ground state.", "r²SCAN puts the magnetic metals Cr, Fe and Co too low in energy beside many of their compounds, so one that has been made can seem unstable, most of all where that element is among its competing phases."], "caution": "The crystal's structure or ground state is in some doubt; see the notes after the results.", "structure": {"cell": {"a": 5.091, "b": 2.802, "c": 5.808, "beta": 91.38}, "sites": [["Fe", "1a", 0, 0, 0], ["Fe", "1h", 0.5, 0.5, 0.5], ["As", "2m", 0.1786, 0, 0.6386], ["P", "2n", 0.3274, 0.5, 0.1301]], "relaxed_in": "r²SCAN", "starting_structure": "a calculated one from the Open Quantum Materials Database"}, "values": {"sites": {"Fe1": {"isomer_shift_mm_per_s": 0.15, "quadrupole_splitting_mm_per_s": -2.17, "Vzz_1e21_V_per_m2": -11.5, "asymmetry": 0.93, "Vzz_axis": "towards a neighbouring As"}, "Fe2": {"isomer_shift_mm_per_s": 0.17, "quadrupole_splitting_mm_per_s": 1.82, "Vzz_1e21_V_per_m2": 9.91, "asymmetry": 0.81, "Vzz_axis": "along b"}}, "mean_isomer_shift_mm_per_s": 0.16}, "ground_state": {"method": "r²SCAN", "program": "dft", "energy_above_hull_meV_per_atom": 62, "magnetic_order": "none"}, "notes_on_the_results": {"notes": ["By Löwdin's projections, Fe1's d orbitals hold 7.05 electrons, and dxy + dx²−y² − (dxz + dyz)/2 − dz² is −0.38, with z along the axis of Vzz; Fe2's d orbitals hold 7.06 electrons, and dxy + dx²−y² − (dxz + dyz)/2 − dz² is +0.24, with z along the axis of Vzz. These counts move charge from anions to cations, so they compare only between sites with like neighbours, and to about 0.03 electron. A positive imbalance makes Vzz more positive, but uneven p orbitals, which aren't counted, often outweigh it.", "The remaining notes are on the crystal's structure and ground state.", "Another structure of this formula, one from Alexandria in space group Pmn2_1, lies 31 meV per atom below the crystal.", "In r²SCAN, a gap as narrow as this crystal's is often half the real one, or less."]}, "run_times": {"this_property": ["r²SCAN single point with electric field gradients (6 atoms, 448 k-points): 18 s on 4 vCPUs (Intel Xeon).", "r²SCAN single point (6 atoms, 448 k-points): 31 s on 4 vCPUs (Intel Xeon).", "Together these used 3.3 vCPU-minutes."]}}